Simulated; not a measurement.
{"material": "RuB2", "space_group": "Pmmn (59)", "method": "Plane-wave PAW DFT in our DFT code, on a perfect, fully ordered crystal, which may really be disordered, or stable only at another pressure or temperature. The main method, r²SCAN, relaxed it at 0 K within its space group, and searched its primitive cell for a lower electronic or magnetic state. Its Fermi surface is in r²SCAN, PBEsol, LAK (the meta-GGA of Lebeda, Aschebrock and Kümmel), HSE06 and r²SCAN with spin–orbit coupling, all from that structure and any moments, with no further search. Spin–orbit coupling is left out unless it's named. The interpolated bands were cut into sheets at a row of energies, for a thermal mean at 295 K, and Chambers's formula was summed over the electrons' semiclassical orbits on them, without magnetic breakdown. Except in any section on phonons, the scattering isn't calculated. Every state is assumed to have either the same mean free path λ or the same relaxation time, whose size then cancels from the weak-field Hall coefficient.", "definitions": "The Hall tensor R is that of E = (R B) × J, and is negative for electrons. Its mean is a third of its trace. The Hall density is 1/|eR|, from that mean, and counts the carriers only for a single round pocket. ρλ is the resistivity times an equal path, and its mean is that of the mean conductivity. The Hall mobility is the size of the mean R over the mean resistivity, so in an anisotropic metal it mixes directions. It's left out where the anisotropy is extreme, or puts it above the mobility for every choice of axes. The ballistic conductance is per area of the named plane. x lies along a, y in the plane of a and b, and z at right angles to both.", "tests": "Our tests, as shares of a Hall tensor's largest component (or of 0.5e-10 m³/C, if that is more), for assumed scattering: in the main method, finer meshes and sheets moved about 4,000 metals' tensors at 0 K by a median 0.3%, about one in 100 by over 10%, and the worst by 56%. Our own sum over the triangles stands in for the orbits where the usual sheets failed, where ρλ differs over tenfold between directions, or where the tensors at 0 and 295 K lie very far apart. In PBEsol, VASP with BoltzTraP2 repeated 131 cells of up to 8 atoms within a median 2.5% for equal paths and 5% for equal times, though a tenth were over about 20% off, and the worst 73%. The finer settings moved the mean transverse magnetoresistance at 100 T nm by a median 0.3% of itself and up to 20%, where it's over 0.001%. HSE06's k-mesh is twice as coarse as the others', and neither it nor the phonons' meshes were tested.", "lab_check": "Our Hall coefficients missed their lab check, which was fixed beforehand for equal paths. In 15 nonmagnetic compounds at room temperature, two of them silicides and none an aluminide, the main method's differed from the measured ones by a median 59%, with one sign wrong, and 5 of 14 elements' signs were wrong too. For equal times the compounds' differed by 57%, with no sign wrong. With the phonons' own scattering they differed by 39%, with no sign wrong, in the 14 that gave a value. Most of the measurements are of films or were read off figures, and three doubtful ones were left out. Other studies of three of our worst misses, which we looked for only afterwards, differ from those used by up to tenfold and lie nearer to ours, so these figures may overstate our errors up to twofold.", "series": ["The B–Ru system: Hall coefficients"], "doubts": ["Some of these results are doubtful; see the notes after them."], "with_the_phonons'_scattering": {"method": "The linearised Boltzmann equation was solved at 295 K, at each functional's own 0 K lattice and without spin–orbit coupling, with harmonic phonons and their couplings from density-functional perturbation theory. It leaves out thermal expansion, anharmonicity, defects and all other scattering. The mean free path is ρλ over the resistivity, averaged over three axes.", "by_method": {"r²SCAN": {"Hall_coefficient_1e-10_m3_C": {"field along a": 3.33, "field along b": 4.97, "field along c": 9.65, "mean": 5.98}, "resistivity_uohm_cm": {"along a": 27.4, "along b": 23.4, "along c": 39.4, "mean": 28.7}, "mean_free_path_nm": 7.17, "Hall_mobility_cm2_V_s": 21.0, "cell_lengths_A": [2.868, 4.642, 4.038]}}, "the_resistivity's_lab_check": "This method missed its lab check. At room temperature the main method differed from the measured phonon-limited resistivities of 10 compounds by a factor of 1.6 on average (7 too low). Studies of one compound can differ by 70%. It differed from 16 less certain values, most of which include defects' resistance, by a factor of 1.9 on average (15 too low)."}, "Hall_coefficient_at_295_K_for_assumed_scattering_1e-10_m3_C": {"r²SCAN": {"equal_mean_free_paths": {"field along a": -2.67, "field along b": -0.785, "field along c": 4.18, "mean": 0.244}, "equal_relaxation_times": {"field along a": 0.416, "field along b": 2.97, "field along c": 6.47, "mean": 3.29}}, "PBEsol": {"equal_mean_free_paths": {"field along a": -2.5, "field along b": -1.69, "field along c": 3.78, "mean": -0.138}, "equal_relaxation_times": {"field along a": 0.695, "field along b": 2.94, "field along c": 6.42, "mean": 3.35}}, "LAK": {"equal_mean_free_paths": {"field along a": -2.6, "field along b": -0.145, "field along c": 4.47, "mean": 0.575}, "equal_relaxation_times": {"field along a": 0.296, "field along b": 2.76, "field along c": 6.43, "mean": 3.16}}, "HSE06": {"equal_mean_free_paths": {"field along a": -3.69, "field along b": 1.32, "field along c": 6.99, "mean": 1.54}, "equal_relaxation_times": {"field along a": -0.742, "field along b": 2.88, "field along c": 8.26, "mean": 3.47}}, "r²SCAN with spin–orbit coupling": {"equal_mean_free_paths": {"field along a": -2.66, "field along b": -0.701, "field along c": 4.23, "mean": 0.289}, "equal_relaxation_times": {"field along a": 0.648, "field along b": 3.11, "field along c": 6.82, "mean": 3.52}}}, "its_mean_for_equal_paths": {"sign": "The methods disagree on its sign.", "range_across_methods_1e-10_m3_C": 1.68, "as_percent_of_their_mean_size": 300.0, "equal_times_give_the_opposite_sign_in": ["PBEsol"]}, "from_that_mean": {"LAK": {"sign": "as of holes", "Hall_density_1e22_per_cm3": 10.9, "Hall_density_per_atom": 0.973, "Hall_mobility_for_each_nm_of_path_cm2_V_s": 0.292}, "HSE06": {"sign": "as of holes", "Hall_density_1e22_per_cm3": 4.05, "Hall_density_per_atom": 0.363, "Hall_mobility_for_each_nm_of_path_cm2_V_s": 0.677}}, "by_band_in_r²SCAN_for_equal_paths": {"about": "The bands near the Fermi level, upwards in energy, but for those with next to no part. Two that a screw axis sticks together on a face of the zone count as one.", "bands": [{"percent_of_the_conductivity": 49.8, "part_of_the_mean_Hall_coefficient_1e-10_m3_C": 4.17}, {"percent_of_the_conductivity": 50.2, "part_of_the_mean_Hall_coefficient_1e-10_m3_C": -3.92}]}, "magnetoresistance": {"about": "The rise of the resistivity in a field, in % and to no finer than 0.001, for equal paths. It depends only on the field times the path. A mean is over fields and currents along x, y and z. These values have no lab check.", "transverse_mean": {"r²SCAN": {"100 T nm": 0.54, "1000 T nm": 24.0}, "PBEsol": {"100 T nm": 0.58, "1000 T nm": 25.0}, "LAK": {"100 T nm": 0.49, "1000 T nm": 22.0}, "HSE06": {"100 T nm": 0.42, "1000 T nm": 22.0}, "r²SCAN with spin–orbit coupling": {"100 T nm": 0.56, "1000 T nm": 24.0}}, "longitudinal_mean": {"r²SCAN": {"100 T nm": 0.14, "1000 T nm": 4.3}, "PBEsol": {"100 T nm": 0.16, "1000 T nm": 4.9}, "LAK": {"100 T nm": 0.11, "1000 T nm": 3.7}, "HSE06": {"100 T nm": 0.066, "1000 T nm": 2.1}, "r²SCAN with spin–orbit coupling": {"100 T nm": 0.12, "1000 T nm": 4.1}}, "in_r²SCAN_at_100_T_nm": {"field along x": {"current along x": 0.16, "current along y": 0.68, "current along z": 0.54}, "field along y": {"current along x": 0.44, "current along y": 0.08, "current along z": 0.27}, "field along z": {"current along x": 0.67, "current along y": 0.61, "current along z": 0.17}}}, "Fermi_surface": {"r²SCAN": {"rho_lambda_1e-16_ohm_m2": {"along a": 26.4, "along b": 13.5, "along c": 24.1, "mean": 19.6}, "mean_speed_1e5_m_s": 5.34, "ballistic_conductance_1e15_S_m2": {"(001)": 0.307, "(100)": 0.322, "(010)": 0.479, "(110)": 0.352, "(101)": 0.33, "(011)": 0.405, "(111)": 0.362}}, "PBEsol": {"rho_lambda_1e-16_ohm_m2": {"along a": 24.6, "along b": 13.7, "along c": 23.0, "mean": 19.1}, "mean_speed_1e5_m_s": 5.03, "ballistic_conductance_1e15_S_m2": {"(001)": 0.32, "(100)": 0.34, "(010)": 0.479, "(110)": 0.363, "(101)": 0.345, "(011)": 0.412, "(111)": 0.373}}, "LAK": {"rho_lambda_1e-16_ohm_m2": {"along a": 27.6, "along b": 13.3, "along c": 24.3, "mean": 19.6}, "mean_speed_1e5_m_s": 5.49, "ballistic_conductance_1e15_S_m2": {"(001)": 0.305, "(100)": 0.311, "(010)": 0.485, "(110)": 0.348, "(101)": 0.325, "(011)": 0.406, "(111)": 0.36}}, "HSE06": {"rho_lambda_1e-16_ohm_m2": {"along a": 37.4, "along b": 14.2, "along c": 29.0, "mean": 22.8}, "mean_speed_1e5_m_s": 6.68, "ballistic_conductance_1e15_S_m2": {"(001)": 0.263, "(100)": 0.238, "(010)": 0.443, "(110)": 0.296, "(101)": 0.265, "(011)": 0.358, "(111)": 0.306}}, "r²SCAN with spin–orbit coupling": {"rho_lambda_1e-16_ohm_m2": {"along a": 26.9, "along b": 13.8, "along c": 24.1, "mean": 19.8}, "mean_speed_1e5_m_s": 5.26, "ballistic_conductance_1e15_S_m2": {"(001)": 0.305, "(100)": 0.315, "(010)": 0.471, "(110)": 0.348, "(101)": 0.325, "(011)": 0.402, "(111)": 0.357}}}, "at_0_K": {"Hall_coefficient_1e-10_m3_C": {"r²SCAN": {"equal_mean_free_paths": {"field along a": -2.65, "field along b": -0.417, "field along c": 4.19, "mean": 0.375}, "equal_relaxation_times": {"field along a": 0.45, "field along b": 3.12, "field along c": 6.51, "mean": 3.36}}}, "largest_change_of_a_component_with_finer_meshes_and_sheets_in_r²SCAN": {"equal_mean_free_paths": {"1e-10_m3_C": 0.003, "percent_of_the_largest_component": 0.1}, "equal_relaxation_times": {"1e-10_m3_C": 0.01, "percent_of_the_largest_component": 0.2}}}, "copper_calculated_likewise": {"Hall_coefficient_at_295_K_1e-10_m3_C": {"with_the_phonons'_scattering": {"r²SCAN": -0.399, "PBEsol": -0.389, "RPBE": -0.477}, "equal_mean_free_paths": {"r²SCAN": -0.357, "PBEsol": -0.358, "LAK": -0.35, "HSE06": -0.375}, "equal_relaxation_times": {"r²SCAN": -0.452, "PBEsol": -0.453, "LAK": -0.444, "HSE06": -0.472}}, "transverse_magnetoresistance_at_100_T_nm_percent": {"r²SCAN": 0.027, "PBEsol": 0.027, "LAK": 0.027, "HSE06": 0.028}}, "structure_in_r²SCAN": {"conventional_cell": {"lengths_A": [2.8682, 4.6422, 4.0382], "angles_deg": [90.0, 90.0, 90.0]}, "primitive_vectors_A": [[2.8682, 0.0, 0.0], [0.0, 4.6422, 0.0], [0.0, 0.0, 4.0382]], "fractional_sites": [["Ru", 0.0, 0.0, 0.1532], ["Ru", 0.5, 0.5, 0.8468], ["B", 0.0, 0.8041, 0.6374], ["B", 0.0, 0.1959, 0.6374], ["B", 0.5, 0.3041, 0.3626], ["B", 0.5, 0.6959, 0.3626]]}, "notes_on_the_results": {"doubts": ["For a field along at least one axis, the Hall coefficient's sign depends on the scattering.", "In r²SCAN its bands' parts of the mean Hall coefficient for equal paths nearly cancel, so unequal scattering could change even its sign."]}, "run_times": ["r²SCAN relaxation of the crystal, with a search for lower electronic states, in our DFT code (6 atoms): 47 s on 32 vCPUs (AMD EPYC).", "r²SCAN Fermi sheets at 295 K, with their orbits in a magnetic field, in our DFT code (6 atoms): 65 s on 16 vCPUs (AMD EPYC 9755).", "r²SCAN Fermi sheets at 0 K, with their orbits in a magnetic field, in our DFT code, 2 runs (6 atoms): 15 to 17 s each on 16 vCPUs (AMD EPYC 9755, AMD EPYC 9R45).", "PBEsol Fermi sheets at 295 K, with their orbits in a magnetic field, in our DFT code (6 atoms): 46 s on 16 vCPUs (AMD EPYC).", "LAK Fermi sheets at 295 K, with their orbits in a magnetic field, in our DFT code (6 atoms): 72 s on 16 vCPUs (Intel Xeon).", "HSE06 Fermi sheets at 295 K, with their orbits in a magnetic field, in our DFT code (6 atoms): 45 s on 16 vCPUs (Intel Xeon).", "r²SCAN with spin–orbit coupling Fermi sheets at 295 K, with their orbits in a magnetic field, in our DFT code (6 atoms): 79 s on 16 vCPUs (AMD EPYC).", "r²SCAN phonons and their Hall coefficient, in our DFT code (6 atoms): 541 s on 32 vCPUs (AMD EPYC)."]}